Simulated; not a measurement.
{"formula": "Cs5BiO4F2", "space_group": "Amm2", "property": "relaxed structure and formation energy", "method": {"name": "r²SCAN+rVV10", "program": "dft"}, "notes": ["The values with spin–orbit coupling rest on a further run, with no atom moved. All the others leave it out. In our tests on four compounds of Pb, formation energies lay 0.12 eV per atom below measured enthalpies on average without the coupling, and 0.03 below with it.", "The hull is built from a list of measured and predicted phases of these elements, in the same method. Most of those were relaxed by a learned potential and then loosely by DFT, which in a few left the potential's cell as it was.", "Without spin–orbit coupling, which lowers free atoms of Tl, Pb, Bi and Po, the cohesive energy is too high.", "A label such as Cs1 counts that element's sites, in the structure's order.", "The formation energy is relative to bcc Cs, rhombohedral Bi, O₂ molecules and F₂ molecules.", "Our list of phases has no other structure of this formula, so none was compared.", "The gap in r²SCAN+rVV10 is typically 20 to 30% too narrow, by our tests."], "values": {"formation_energy_eV_per_atom": -1.909, "energy_above_hull_meV_per_atom": 39, "cohesive_energy_eV_per_atom": 3.54, "band_gap_eV": 2.55, "gap_is_direct": true, "least_direct_gap_eV": 2.55, "density_g_per_cm3": 5.07, "volume_Å3_per_atom": 26.6, "magnetic_order": "none", "formation_energy_with_spin_orbit_eV_per_atom": -1.879, "band_gap_with_spin_orbit_eV": 2.57, "least_direct_gap_with_spin_orbit_eV": 2.57, "dimensions_of_bonding": 3, "is_polar": true, "nearest_neighbours_Å": {"Bi–O": 2.0, "Cs–O": 2.88, "Cs–F": 2.89}, "neighbours": {"Cs1": "2 O at 2.88 Å and 4 F (2 at 2.93 and 2 at 3.51 Å)", "Cs2": "2 F at 2.89 and 2.95 Å and 4 O (3 at 2.99 to 3.11 and 1 at 3.68 Å)", "Bi": "4 O (2 at 2.00 and 2 at 2.01 Å) [BiO₄ tetrahedron]", "O1": "1 Bi at 2.00 Å and 5 Cs (1 at 2.88, 2 at 3.02 and 2 at 3.68 Å)", "O2": "1 Bi at 2.01 Å and 4 Cs (2 at 2.99 and 2 at 3.11 Å)", "F": "6 Cs (5 at 2.89 to 2.95 and 1 at 3.51 Å)"}, "shortest_distances_of_other_pairs_Å": {"Cs–Cs": 3.81}, "lowest_mixture_of_other_formulas": [{"formula": "Cs3BiO4", "space_group": "P-1", "share_of_atoms": 0.667, "formation_energy_eV_per_atom": -1.463, "structure_is_by_analogy": true}, {"formula": "CsF", "space_group": "Fm-3m", "share_of_atoms": 0.333, "formation_energy_eV_per_atom": -2.919, "structure_is_from": "the Materials Project"}], "energy_above_that_mixture_meV_per_atom": 39}, "structure": {"cell": {"a": 8.463, "b": 10.796, "c": 6.988}, "sites": [["Cs", "2a", 0, 0, 0], ["Cs", "8f", 0.2594, 0.1801, 0.4988], ["Bi", "2b", 0.5, 0, 0.004], ["O", "4c", 0.3084, 0, 0.1726], ["O", "4e", 0.5, 0.1489, 0.8321], ["F", "4d", 0, 0.2223, 0.7601]], "relaxed_in": "r²SCAN+rVV10", "before_relaxation": {"source": "a calculated one from the Alexandria database", "space_group": "Amm2", "cell": {"a": 8.497, "b": 11.492, "c": 7.149}, "sites": [["Cs", "2a", 0, 0, 0], ["Cs", "8f", 0.2599, 0.1816, 0.4967], ["Bi", "2b", 0.5, 0, 0.0102], ["O", "4c", 0.3073, 0, 0.1839], ["O", "4e", 0.5, 0.1452, 0.8444], ["F", "4d", 0, 0.2085, 0.7661]]}}, "notes_on_the_results": {"notes": ["DFT reaches this structure both by itself and after a learned potential has taken the relaxation's first steps. No distortion of lower symmetry was looked for, except any that an order of spins or orbitals brings, so the crystal may be unstable against one.", "No moments survive from a start with parallel spins.", "The band gap is direct, at Γ."], "on_the_method": {"known_error": "On compounds with a large volume per atom in our tests, it missed measured formation enthalpies by 0.06 eV per atom and volumes by 1.7% on average. Its competing phases and elements may have used any of our builds. Put on one zero, their energies agreed within 0.13 meV per atom in nine of ten, but about one magnetic run in fifty ended in another state."}}, "run_times": {"relaxation_and_ground_state": ["The learned potential PET-MAD, first guess at the structure, which DFT may not use (12 atoms): 13 s on 4 vCPUs (AMD EPYC).", "r²SCAN+rVV10 single point, 4 runs (12 atoms): from 16 s (3×3×3 k-mesh) to 47 s (36 k-points, spin-polarised) on 4 vCPUs (Intel Xeon), summing to 2.5 min.", "r²SCAN+rVV10 relaxation, 2 runs (12 atoms): 23 s (3×3×3 k-mesh, 4 steps) and 34 s (32 k-points, 5 steps) on 4 vCPUs (Intel Xeon).", "r²SCAN+rVV10 single point with band energies (12 atoms, 45 k-points, bands at 47 k-points): 13 s on 16 vCPUs (Intel Xeon).", "r²SCAN+rVV10 single point with band energies (12 atoms, 45 k-points, bands at 15 k-points): 22 s on 4 vCPUs (Intel Xeon).", "r²SCAN+rVV10+SOC single point with band energies (12 atoms, 3×3×3 k-mesh, bands at 10 k-points): 14 s on 16 vCPUs (Intel Xeon).", "Together these used 23 vCPU-minutes."]}}